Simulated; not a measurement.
{"formula": "GaTe", "space_group": "C2/m", "property": "the optical frequencies, with the atoms that move in each", "method": {"name": "lattice dynamics at Γ, starting from the crystal as relaxed in revPBE", "program": "our DFT code", "run_in": "revPBE", "as_run": ["Our DFT code calculated the vibrations at Γ by perturbation theory in revPBE, for the relaxed crystal."], "in_general": "The harmonic frequencies at the zone centre of the primitive cell are calculated in the ground state's own method and magnetic order, for a metal or an insulator. They leave out the longitudinal shift, anharmonicity and the rest of the zone, so they can't show that a crystal is stable. Against 15 or more crystals' measurements, r²SCAN's and HSE06's highest frequency was typically 2 or 3% off, more if soft. Our DFT code gives the force constants, or VASP the forces on displaced atoms, from which our own scripts take them. The scripts impose the crystal's symmetry and the acoustic sum rule, and find the modes."}, "notes": ["Our DFT code calculated the vibrations at Γ by perturbation theory in revPBE, for the relaxed crystal."], "caution": "Some of these results are doubtful; see the notes after them.", "structure": {"cell": {"a": 23.495, "b": 4.178, "c": 13.05, "beta": 121.79}, "sites": [["Ga", "4i", 0.0591, 0, 0.0878], ["Ga", "4i", 0.2772, 0, 0.6818], ["Ga", "4i", 0.3504, 0, 0.5979], ["Te", "4i", 0.0628, 0, 0.3017], ["Te", "4i", 0.3068, 0, 0.3603], ["Te", "4i", 0.3685, 0, 0.9216]], "relaxed_in": "revPBE", "starting_structure": "a measured one from the Crystallography Open Database"}, "values": {"lowest_optical_vibration_at_Γ_in_cm⁻¹": 37, "highest_vibration_at_Γ_without_the_longitudinal_shift_in_cm⁻¹": 264}, "notes_on_the_results": {"notes": ["Optical vibrations at Γ in cm⁻¹, each with the element that has the largest share of its kinetic energy: 37 (66% Te), 40 (65% Te), 41 (63% Te), 49 (70% Te), 50 (64% Te), 53 (64% Te), 61 (70% Te), 62 (66% Te), 65 (64% Te), 68 (57% Te), 82 (82% Te), 88 (62% Te), 96 (93% Te), 101 (92% Te), 104 (96% Te), 129 (52% Ga), 136 (58% Te), 147 (58% Ga), 147 (66% Ga), 149 (64% Ga), 152 (64% Ga), 153 (64% Ga), 158 (64% Ga), 159 (65% Ga), 161 (72% Ga), 184 (72% Ga), 193 (68% Ga), 197 (77% Ga), 199 (73% Ga), 199 (82% Ga), 244 (96% Ga), 256 (95% Ga), 264 (93% Ga). In a polar crystal these are the transverse frequencies.", "Each element's frequency in cm⁻¹, if one of its atoms moved in every primitive cell, all in step, with the other atoms held, as a root mean square over sites and directions: Ga 163 and Te 106. The root mean square of all the frequencies at Γ, with the three acoustic ones as zero, is 138 cm⁻¹."], "on_the_method": {"caveats": ["Its layers, chains or molecules are all but unbound in this functional, so its volume probably depends on where the relaxation stopped."]}}, "run_times": {"this_calculation": ["Our DFT code, revPBE DFPT Γ-point phonons with their ground state, 2 runs (12 atoms): 30 min (48 k-points) and 62 min (192 k-points) on 16 vCPUs."]}}